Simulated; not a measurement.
{"formula": "Rb3Sc3PaTe8", "space_group": "R-3m", "property": "orbital make-up of the electronic states", "method": {"name": "r²SCAN+rVV10, with Löwdin's projections of the states", "program": "our DFT code", "known_error": "In our tests on 61 crystals, our DFT code and VASP agreed within 0.05 eV on a centre and 1 point on a share nine times in ten, but another choice of orbitals often changes a share by 10 to 60% of itself, and typically moves a centre by 0.1 eV, or by 0.3 for an early metal's d and 0.7 for a metal's p."}, "notes": ["Our DFT code projects the states on free atoms' orbitals, made orthogonal by Löwdin's method, and our own script averages over energy, so counts and shares are approximate.", "A shell's centre is the mean energy of the middle 80% of its filled states, over all its element's atoms, and its marks are the means around their 10% and 90% points. Its count includes its share of the bonds, so a formally empty shell has one too.", "Energies are from the valence-band top, and states are counted down to −12 eV, or −17 for Rb 4p, Sc 3d, Pa 6d, Te 5s and Te 5p. A shell may have gaps between its marks, so its centre is a mean and needn't be a level. Weight in a distant band can pull a mark far out, and the centre too.", "In reality the 5f states of Pa are much changed by spin–orbit coupling and by correlation, which are left out, so their figures are only a rough guide.", "The shares of the highest filled and the lowest empty state are means over any states that are degenerate with them. Those within 0.3 eV can differ, since a flatter band nearby can outweigh that state.", "The rest of the states lies in shells that aren't named, such as most elements' outer s, or in no orbital, as between the atoms. Most metals' empty p shells aren't projected on, so their neighbours' counts and shares take in part of that weight.", "The d shells of Sc and Pa are wide enough to take in part of the neighbours' states, so their weight in the filled states can be too high.", "These states are calculated without spin–orbit coupling, which would split Rb 4p and Te 5p.", "The remaining notes are on the crystal's structure and ground state.", "Few compounds of Pa have been made, so a missing competing phase is likelier than usual.", "A partly filled 5f shell has several states in r²SCAN, and a calculation can end in one that is up to 0.1 eV per atom above the lowest, with another gap and another ranking of the magnetic orders.", "The ground state's two gaps alone don't show whether spin–orbit coupling has inverted the bands.", "With spin–orbit coupling a gap in r²SCAN+rVV10 is usually too narrow, unless the bands are inverted, so it needn't be nearer the real one than the gap without.", "r²SCAN+rVV10 can choose the wrong magnetic order, or give one to a crystal that really has none."], "caution": "The crystal's structure or ground state is in some doubt; see the notes after the results.", "values": {"filled_shells": {"Rb 4p": {"electrons_per_atom": 6.0, "centre_eV": -12.14, "lower_mark_eV": -12.3, "upper_mark_eV": -11.7}, "Sc 3d": {"electrons_per_atom": 1.6, "centre_eV": null, "lower_mark_eV": null, "upper_mark_eV": -1.8}, "Pa 6d": {"electrons_per_atom": 2.5, "centre_eV": null, "lower_mark_eV": null, "upper_mark_eV": -2.0}, "Pa 5f": {"electrons_per_atom": 1.8, "centre_eV": -0.7, "lower_mark_eV": -2.6, "upper_mark_eV": 0.0}, "Te 5s": {"electrons_per_atom": 1.8, "centre_eV": -10.96, "lower_mark_eV": -11.7, "upper_mark_eV": -10.1}, "Te 5p": {"electrons_per_atom": 4.7, "centre_eV": -2.58, "lower_mark_eV": -3.9, "upper_mark_eV": -1.5}}, "shares_within_0.3_eV_of_the_valence_band_top_percent": {"Pa 5f": 97, "Sc 3d": 1, "Te 5p": 1}, "shares_within_0.3_eV_of_the_conduction_band_bottom_percent": {"Sc 3d": 46, "Pa 5f": 31, "Pa 6d": 11, "Te 5p": 5, "Te 5s": 1, "the rest": 6}, "shares_of_the_highest_filled_state_percent": {"Pa 5f": 98, "Te 5p": 1, "Sc 3d": 1}, "shares_of_the_lowest_empty_state_percent": {"Sc 3d": 56, "Pa 6d": 23, "Te 5p": 7, "Te 5s": 1, "the rest": 12}, "other_spins_edge_below_the_valence_band_top_eV": 0.7, "other_spins_edge_above_the_conduction_band_bottom_eV": 0.06, "top_and_bottom_have_opposite_spins": false}, "structure": {"cell": {"a": 8.587, "c": 25.493}, "sites": [["Rb", "9d", 0.5, 0, 0.5], ["Sc", "9e", 0.5, 0, 0], ["Pa", "3a", 0, 0, 0], ["Te", "6c", 0, 0, 0.2699], ["Te", "18h", 0.159, 0.841, 0.6007]], "relaxed_in": "r²SCAN+rVV10", "starting_structure": "a calculated one from the Alexandria database"}, "ground_state": {"method": "r²SCAN+rVV10", "program": "our DFT code", "energy_above_hull_meV_per_atom": 2, "magnetic_order": "ferromagnetic", "kind_of_order_is_decided_in_this_method": false}, "notes_on_the_results": {"notes": ["Part of Sc 3d lies far down, among the s bands, which pull its lower mark down to −6.9 eV, and can pull its centre too, which comes out at −2.63 eV, so neither is given as a value.", "Part of Pa 6d lies far down, among the s bands, which pull its lower mark down to −11.0 eV, and can pull its centre too, which comes out at −3.88 eV, so neither is given as a value.", "The highest energy at which Rb 4p holds most of the states is −11.97 eV, and the next band begins 0.05 eV above that.", "The remaining notes are on the crystal's structure and ground state.", "The ground state's moments on protactinium are the spins alone, without the orbital moments that spin–orbit coupling brings. The real moments on protactinium, and their order, may be quite different, or they may vanish.", "The magnetic order is undecided, since the lowest states are too close to rank with confidence.", "In r²SCAN+rVV10, a gap as narrow as this crystal's is often half the real one, or less."]}, "run_times": {"this_property": ["Our DFT code, r²SCAN+rVV10 single point with density of states (15 atoms, 4×4×4 k-mesh, 8×8×8 k-mesh for the density of states, spin-polarised): 1.7 min on 16 vCPUs (Intel Xeon)."]}}